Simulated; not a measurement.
{"formula": "ScV3O9", "space_group": "C2/c", "property": "electric field gradients and quadrupole couplings", "method": {"name": "r²SCAN", "program": "dft", "known_error": "In our tests on 74 crystals, 83 quadrupole couplings of various elements lay typically 10% from the measured ones, and within 25% four times in five, though small ones can be far off."}, "notes": ["The gradients are for atoms at rest. Vzz is the tensor's principal value of largest size. A coupling is the size of eQVzz/h, for the isotope's tabulated quadrupole moment Q (Stone, IAEA, INDC(NDS)-0833, 2021). A site's number counts its element's sites in the structure's order.", "The remaining notes are on the crystal's structure and ground state.", "In our tests on thirteen oxides of pentavalent V, the gap in r²SCAN was from 13% narrower than the measured one to 30% wider, and more often wider."], "caution": "Some of these results are doubtful; see the notes after them.", "values": {"sites": {"Sc": {"Vzz_1e21_V_per_m2": -0.9, "asymmetry": 0.5, "isotope": "45Sc", "quadrupole_coupling_size_MHz": 4.78, "highest_NQR_line_MHz": 0.998}, "V1": {"Vzz_1e21_V_per_m2": 3.63, "asymmetry": 0.75, "Vzz_axis": "at 83° to its shortest bond (to O)", "isotope": "51V", "quadrupole_coupling_size_MHz": 4.56, "highest_NQR_line_MHz": 0.92}, "V2": {"Vzz_1e21_V_per_m2": 3.14, "asymmetry": 0.91, "Vzz_axis": "at 89° to its shortest bond (to O)", "isotope": "51V", "quadrupole_coupling_size_MHz": 3.94, "highest_NQR_line_MHz": 0.77}, "O1": {"Vzz_1e21_V_per_m2": 4.88, "asymmetry": 0.65, "isotope": "17O", "quadrupole_coupling_size_MHz": 3.02, "highest_NQR_line_MHz": 0.847}, "O2": {"Vzz_1e21_V_per_m2": 4.44, "asymmetry": 0.21, "isotope": "17O", "quadrupole_coupling_size_MHz": 2.75, "highest_NQR_line_MHz": 0.816}, "O3": {"Vzz_1e21_V_per_m2": -2.68, "asymmetry": 0.43, "isotope": "17O", "quadrupole_coupling_size_MHz": 1.66, "highest_NQR_line_MHz": 0.482}, "O4": {"Vzz_1e21_V_per_m2": -2.69, "asymmetry": 0.37, "isotope": "17O", "quadrupole_coupling_size_MHz": 1.67, "highest_NQR_line_MHz": 0.487}, "O5": {"Vzz_1e21_V_per_m2": -2.61, "asymmetry": 0.37, "isotope": "17O", "quadrupole_coupling_size_MHz": 1.62, "highest_NQR_line_MHz": 0.473}}}, "structure": {"cell": {"a": 14.39, "b": 7.134, "c": 10.293, "beta": 125.99}, "sites": [["Sc", "4c", 0.25, 0.25, 0], ["V", "4e", 0, 0.4683, 0.25], ["V", "8f", 0.1172, 0.1023, 0.1774], ["O", "4a", 0, 0, 0], ["O", "8f", 0.0698, 0.3236, 0.1935], ["O", "8f", 0.0976, 0.3986, 0.9019], ["O", "8f", 0.1575, 0.0309, 0.8341], ["O", "8f", 0.2251, 0.1281, 0.1627]], "relaxed_in": "r²SCAN", "starting_structure": "a calculated one from the Alexandria database"}, "ground_state": {"method": "r²SCAN", "program": "dft", "energy_above_hull_meV_per_atom": 0, "magnetic_order": "none"}, "notes_on_the_results": {"notes": ["By Löwdin's projections, V1's d orbitals hold 3.23 electrons, and dxy + dx²−y² − (dxz + dyz)/2 − dz² is +0.18, with z along the axis of Vzz; V2's d orbitals hold 3.23 electrons, and dxy + dx²−y² − (dxz + dyz)/2 − dz² is +0.15, with z along the axis of Vzz. These counts move charge from anions to cations, so they compare only between sites with like neighbours, and to about 0.03 electron. A positive imbalance makes Vzz more positive, but uneven p orbitals, which aren't counted, often outweigh it.", "Where the asymmetry is near 1, Vzz's sign and axis say little."]}, "run_times": {"this_property": ["r²SCAN single point with electric field gradients (26 atoms, 108 k-points): 13 s on 16 vCPUs (AMD EPYC).", "r²SCAN single point (26 atoms, 108 k-points): 19 s on 16 vCPUs (AMD EPYC).", "Together these used 8.5 vCPU-minutes."]}}